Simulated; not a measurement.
{"formula": "C6H14N4O6", "space_group": "P2_1/c", "property": "orbital make-up of the electronic states", "method": {"name": "r²SCAN+rVV10, with Löwdin's projections of the states", "program": "our DFT code", "known_error": "In our tests on 61 crystals, our DFT code and VASP agreed within 0.05 eV on a centre and 1 point on a share nine times in ten, but another choice of orbitals often changes a share by 10 to 60% of itself, and typically moves a centre by 0.1 eV, or by 0.3 for an early metal's d and 0.7 for a metal's p."}, "notes": ["Our DFT code projects the states on free atoms' orbitals, made orthogonal by Löwdin's method, and our own script averages over energy, so counts and shares are approximate.", "A shell's centre is the mean energy of the middle 80% of its filled states, over all its element's atoms, and its marks are the means around their 10% and 90% points. Its count includes its share of the bonds, so a formally empty shell has one too.", "What a shell has below the lowest energy that is counted, as in the 2s bands of N, O and F, is left out, so its count can be short.", "Energies are from the valence-band top, and states are counted down to −12 eV. A shell may have gaps between its marks, so its centre is a mean and needn't be a level. Weight in a distant band can pull a mark far out, and the centre too.", "The shares of the highest filled and the lowest empty state are means over any states that are degenerate with them. Those within 0.3 eV can differ, since a flatter band nearby can outweigh that state.", "The rest of the states lies in shells that aren't named, such as most elements' outer s, or in no orbital, as between the atoms.", "The remaining notes are on the crystal's structure and ground state.", "In a crystal of molecules, the gap in r²SCAN+rVV10 was typically 35 to 45% narrower than by G₀W₀ in our tests."], "structure": {"cell": {"a": 4.914, "b": 10.496, "c": 10.011, "beta": 106.05}, "sites": [["C", "4e", 0.0641, 0.1584, 0.2352], ["C", "4e", 0.3395, 0.0895, 0.0787], ["C", "4e", 0.4027, 0.5359, 0.0353], ["H", "4e", 0.0661, 0.6569, 0.7468], ["H", "4e", 0.1448, 0.5092, 0.1545], ["H", "4e", 0.168, 0.7293, 0.1432], ["H", "4e", 0.2304, 0.2219, 0.6182], ["H", "4e", 0.1933, 0.0518, -0.016], ["H", "4e", 0.4165, 0.0114, 0.1508], ["H", "4e", 0.5165, 0.1338, 0.051], ["O", "4e", 0.0457, 0.0433, 0.2721], ["O", "4e", 0.2825, 0.0396, 0.6053], ["O", "4e", 0.3703, 0.651, 0.0242], ["N", "4e", 0.0543, 0.747, 0.7102], ["N", "4e", 0.2073, 0.1859, 0.1432]], "relaxed_in": "r²SCAN+rVV10", "starting_structure": "a measured one from the Crystallography Open Database"}, "values": {"filled_shells": {"C 2p": {"electrons_per_atom": 2.1, "centre_eV": -5.37, "lower_mark_eV": -8.3, "upper_mark_eV": -3.3}, "H 1s": {"electrons_per_atom": 0.5, "centre_eV": -6.02, "lower_mark_eV": -9.5, "upper_mark_eV": -2.7}, "O 2p": {"electrons_per_atom": 4.6, "centre_eV": -3.67, "lower_mark_eV": -7.8, "upper_mark_eV": -1.0}, "N 2p": {"electrons_per_atom": 3.9, "centre_eV": -4.76, "lower_mark_eV": -9.0, "upper_mark_eV": -0.2}}, "shares_within_0.3_eV_of_the_valence_band_top_percent": {"N 2p": 79, "H 1s": 8, "O 2p": 7, "C 2p": 5, "the rest": 1}, "shares_within_0.3_eV_of_the_conduction_band_bottom_percent": {"C 2p": 47, "O 2p": 46, "N 2p": 1, "H 1s": 1, "the rest": 5}, "shares_of_the_highest_filled_state_percent": {"N 2p": 80, "H 1s": 8, "O 2p": 6, "C 2p": 5, "the rest": 1}, "shares_of_the_lowest_empty_state_percent": {"C 2p": 47, "O 2p": 46, "N 2p": 1, "H 1s": 1, "the rest": 6}}, "ground_state": {"method": "r²SCAN+rVV10", "program": "our DFT code", "energy_above_hull_meV_per_atom": 110, "magnetic_order": "none"}, "notes_on_the_results": {"notes": ["The remaining notes are on the crystal's structure and ground state.", "Its volume ends 10% smaller than in the measured structure from which it began. The calculation leaves out thermal and zero-point expansion.", "Another structure of this formula, a measured one (COD 2101616) in space group P2_1/c too, made of separate CH₄ON₂ and C₄H₆O₄ groups, lies 39 meV per atom below the crystal."]}, "run_times": {"this_property": ["Our DFT code, r²SCAN+rVV10 single point with density of states (60 atoms, 54 k-points, 432-point k-mesh for the density of states): 2.0 min on 16 vCPUs (Intel Xeon)."]}}